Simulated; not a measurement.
{"formula": "SrIn3Bi3", "space_group": "P2_1/m", "property": "orbital make-up of the electronic states", "method": {"name": "r²SCAN+rVV10, with Löwdin's projections of the states", "program": "our DFT code", "known_error": "In our tests on 61 crystals, our DFT code and VASP agreed within 0.05 eV on a centre and 1 point on a share nine times in ten, but another choice of orbitals often changes a share by 10 to 60% of itself, and typically moves a centre by 0.1 eV, or by 0.3 for an early metal's d and 0.7 for a metal's p."}, "notes": ["Our DFT code projects the states on free atoms' orbitals, made orthogonal by Löwdin's method, and our own script averages over energy, so counts and shares are approximate.", "A shell's centre is the mean energy of the middle 80% of its filled states, over all its element's atoms, and its marks are the means around their 10% and 90% points. Its count includes its share of the bonds, so a formally empty shell has one too.", "Energies are from the Fermi level, and states are counted down to −17 eV. A shell may have gaps between its marks, so its centre is a mean and needn't be a level. Weight in a distant band can pull a mark far out, and the centre too.", "Densities of states are of both spins, and are converged to about 5%, except beside narrow peaks and in dips. Those at the Fermi level are averaged over about 0.1 eV, so beside a steep edge they take in its tail.", "The rest of the states lies in shells that aren't named, such as most elements' outer s, or in no orbital, as between the atoms. Most metals' empty p shells aren't projected on, so their neighbours' counts and shares take in part of that weight.", "The empty d shell of Sr is projected on for the shares, and not for the counts.", "The d shell of Sr is wide enough to take in part of the neighbours' states, so its weight at the Fermi level can be too high.", "These states are calculated without spin–orbit coupling, which would split Bi 6p and In 5p."], "structure": {"cell": {"a": 9.371, "b": 5.767, "c": 9.338, "beta": 119.89}, "sites": [["Sr", "2e", 0.1245, 0.25, 0.2701], ["In", "2e", 0.2284, 0.25, 0.9524], ["In", "2e", 0.3972, 0.25, 0.7066], ["In", "2e", 0.6061, 0.25, 0.1143], ["Bi", "2e", 0.0027, 0.25, 0.5769], ["Bi", "2e", 0.6329, 0.25, 0.4767], ["Bi", "2e", 0.7708, 0.25, 0.8884]], "relaxed_in": "r²SCAN+rVV10", "starting_structure": "a calculated one from the Alexandria database"}, "values": {"filled_shells": {"In 5s": {"electrons_per_atom": 1.4, "centre_eV": -4.72, "lower_mark_eV": -8.0, "upper_mark_eV": -1.0}, "In 5p": {"electrons_per_atom": 1.8, "centre_eV": null, "lower_mark_eV": null, "upper_mark_eV": -0.6}, "Bi 6s": {"electrons_per_atom": 1.8, "centre_eV": -10.92, "lower_mark_eV": -12.4, "upper_mark_eV": -5.9}, "Bi 6p": {"electrons_per_atom": 3.4, "centre_eV": -2.69, "lower_mark_eV": -5.9, "upper_mark_eV": -0.7}}, "states_at_the_fermi_level_per_eV_per_atom": 0.42, "mean_states_per_eV_per_atom_in_ranges_from_the_fermi_level": {"−1.5 to 0 eV": 0.47, "−0.3 to 0 eV": 0.39, "0 to 0.3 eV": 0.42, "0 to 1.5 eV": 0.5}, "shares_at_the_fermi_level_percent": {"Bi 6p": 42, "In 5p": 26, "In 5s": 14, "Sr 4d": 10, "Bi 6s": 5, "the rest": 4}, "states_at_the_fermi_level_per_eV_per_atom_of_its_element": {"Sr 4d": 0.28, "In 5s": 0.13, "In 5p": 0.25, "Bi 6s": 0.046, "Bi 6p": 0.4}}, "ground_state": {"method": "r²SCAN+rVV10", "program": "our DFT code", "energy_above_hull_meV_per_atom": 103, "magnetic_order": "none"}, "notes_on_the_results": {"notes": ["Part of In 5p lies far down, among the s bands, which pull its lower mark down to −10.0 eV, and can pull its centre too, which comes out at −3.45 eV, so neither is given as a value.", "Within 1.5 eV of the Fermi level the density of states, per eV and atom and averaged over about 0.1 eV, is highest (0.59) at −1.35 eV. Within 1.5 eV of the Fermi level it is lowest (0.37) at −0.30 eV."]}, "run_times": {"this_property": ["Our DFT code, r²SCAN+rVV10 single point with density of states, 2 runs (14 atoms, 150 k-points, 768-point k-mesh for the density of states): 67 s to 2.2 min each on 16 vCPUs.", "Of these, the runs added for the analysis of the shells (methods run: r²SCAN+rVV10) used 35 vCPU-minutes.", "Of these, the runs added for the analysis of the Fermi level (methods run: r²SCAN+rVV10) used 18 vCPU-minutes.", "A calculation may also rest on runs that weren't added for it."]}}